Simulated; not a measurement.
{"material": "amorphous SiO₂/largely crystalline HfO₂ with an oxide layer of 50% La and 50% U", "family": "dipole layers between amorphous silica and largely crystalline hafnia", "design": {"dopant": "U", "codopant": "La", "share": 50}, "added_cations_1e14_per_cm2": {"La": 3.63, "U": 3.63}, "method": "Learned potentials made this structure. NEP89 quenched the two films, and PET-MAD relaxed them, and then, with every mass set to 25 u, melted the middle of the stack at 5000 K, held it at 3200 K for 4.5 ps, cooled it to 1400 K in 9 ps and then to 100 K, and relaxed it. r²SCAN at 500 eV (PAW, Γ point, dipole correction) then relaxed it for up to 12 steps, towards 0.12 eV/Å. Atoms tagged 0 stayed where the potentials put them, and those tagged 2 moved as one body. The undoped stacks' and crystalline oxides' values were calculated beforehand in the DFT code, with the same PAW files. A threshold shift is the vacuum step of a blank, which is the same stack with a layer of HfO₂, less this stack's.", "check_against_measurements": "This method missed its check: for six elements, differences between mean shifts were 0.32 V off, where 0.25 was allowed and predicting no change gives 0.44. That supports a large change's direction, and not its size. The other quantities are unchecked. No measured shift was compared for U.", "limits": "There is no silicon channel, gate metal or fixed charge, and the layer was put at the interface by hand. The potentials have no explicit long-range electrostatics. PET-MAD's energies favour large dipoles more than r²SCAN's do, so it probably exaggerates differences between layers. The slab's free faces can set its gap. The melt's height is fixed by an assumed volume for each oxide, which the added thickness mostly repeats.", "note": "This is one small glass. Its step scatters from glass to glass by 0.6 to 1.2 V, depending on the layer, so only the mean of many is a prediction. A state's shares are as the DFT code divides it among the atoms, and another division would give other shares.", "zero_of_the_shifts": "The blank only adds HfO₂ to HfO₂, which should shift nothing, yet its vacuum step lies 0.26 ± 0.05 V from that of the stack with no layer, for an unknown cause. So the zero of these shifts is unsure by about that much, and those from the blank were mostly more negative than the measured ones.", "threshold_shift_of_all_cells_V": {"mean": -0.339, "standard_error": 0.064, "cells": 125, "mean_from_the_stack_with_no_layer": -0.081}, "r2SCAN": {"vacuum_step_hafnia_less_silica_eV": -0.078, "slab_gap_eV": 1.753, "highest_filled_state_shares": {"Si": 0.0, "O": 0.95, "Hf": 0.05, "U": 0.0, "La": 0.0}, "lowest_empty_state_shares": {"Si": 0.0, "O": 0.11, "Hf": 0.0, "U": 0.88, "La": 0.0}, "threshold_shift_V": -1.163, "largest_force_left_eV_per_angstrom": 0.08, "dopants": {"La": {"effective_coordination_number": 4.83, "oxygen_bond_angstrom": 2.411, "share_of_its_oxygens_on_Si": 0.33, "share_of_its_oxygens_on_Hf": 0.29}, "U": {"effective_coordination_number": 4.43, "oxygen_bond_angstrom": 2.009, "share_of_its_oxygens_on_Si": 0.26, "share_of_its_oxygens_on_Hf": 0.32}}, "Si_O_Si_bridges": 43, "oxygens_on_one_Si": 10, "O_O_bonds": 0}, "structure_from_the_learned_potentials": {"cell_angstrom": [10.5, 10.5, 30.0], "elements": "Si Si O O O O Si Si O Si Si Si O O Si O O O O O Si Si Si O Si Si O O Si Si O Si O O O O O Si Si O O O O O O O O O O O Si O Si O O O Si O O O Si O O O O O O O O Si Si O O O O O Hf Hf Hf O O O Hf O O O O O Hf O Hf O Hf O O O O Hf O O Hf O Hf Hf Hf O O Hf Hf O Hf O O O O O Hf O O O O O Hf Hf Hf O Hf O Hf O O O O O O Hf O O O O O Hf O Hf O O O O O U U O O La O U O O O U La O O O O La O La O O", "tags": "11101110100010000010101010011111000100001110011001001010010111100110010111211111121212222121212112221222111211222212111221212112221111222222112111111111111111111111111111", "positions_angstrom": [[6.809, 2.329, 13.999], [8.134, 1.121, 9.189], [1.781, 5.632, 9.53], [2.651, 1.291, 7.192], [3.722, 6.005, 20.861], [9.313, 6.892, 11.816], [6.794, 10.026, 13.346], [8.625, 1.405, 6.082], [8.951, 5.372, 13.924], [2.862, 2.906, 7.122], [1.826, 6.92, 8.475], [10.411, 3.842, 6.033], [7.12, 9.433, 17.464], [6.499, 3.457, 7.356], [7.624, 4.631, 7.4], [4.256, 3.054, 6.201], [7.015, 5.874, 6.576], [8.949, 10.359, 5.66], [7.834, 9.104, 12.479], [7.37, 8.236, 5.534], [0.491, 1.486, 10.45], [3.783, 0.12, 7.229], [2.146, 4.016, 9.784], [3.461, 9.398, 6.198], [7.88, 7.755, 11.643], [7.291, 8.768, 8.74], [8.755, 1.414, 7.726], [3.473, 4.324, 13.84], [1.271, 0.509, 13.103], [7.306, 4.0, 10.201], [0.586, 1.574, 12.066], [3.72, 9.749, 12.686], [2.096, 7.242, 5.329], [6.136, 8.044, 7.85], [7.091, 1.838, 5.596], [7.032, 6.499, 12.336], [9.135, 4.276, 6.945], [0.604, 6.722, 5.816], [6.324, 7.329, 6.387], [3.176, 3.6, 8.581], [6.044, 3.418, 13.066], [0.857, 2.956, 9.789], [7.373, 2.407, 9.835], [7.843, 4.937, 8.964], [9.776, 2.42, 5.451], [7.498, 7.982, 10.115], [1.684, 8.287, 9.365], [1.421, 3.504, 6.616], [3.222, 7.095, 7.652], [8.342, 4.317, 11.457], [3.409, 7.758, 6.174], [8.639, 8.682, 7.781], [8.43, 5.587, 12.437], [4.869, 7.239, 5.665], [3.255, 9.169, 11.189], [10.0, 7.893, 5.551], [8.78, 8.806, 6.133], [1.581, 0.379, 9.92], [7.026, 10.352, 8.988], [5.812, 4.481, 10.604], [8.793, 4.387, 15.272], [7.674, 5.095, 16.244], [8.102, 3.027, 14.686], [5.224, 0.85, 7.005], [3.758, 9.966, 8.69], [4.487, 2.434, 17.35], [2.907, 3.849, 11.166], [0.204, 5.249, 5.196], [0.657, 6.54, 7.434], [2.58, 9.625, 9.773], [5.748, 2.313, 6.484], [9.494, 0.921, 10.076], [1.651, 2.225, 17.305], [6.001, 0.622, 19.153], [7.967, 2.463, 24.799], [1.01, 5.994, 21.094], [7.535, 5.991, 19.55], [4.832, 4.291, 20.638], [4.823, 7.738, 20.677], [2.2, 6.179, 17.245], [8.987, 6.004, 20.945], [2.717, 5.968, 24.792], [10.123, 7.707, 20.627], [10.408, 2.466, 24.742], [3.446, 4.312, 19.04], [7.969, 5.962, 24.794], [2.71, 9.467, 24.796], [10.362, 7.719, 22.785], [9.113, 7.715, 24.371], [6.139, 4.391, 19.036], [6.526, 9.463, 23.271], [3.748, 2.578, 20.873], [9.114, 0.712, 24.374], [0.954, 4.302, 19.136], [7.64, 4.21, 22.982], [3.471, 7.811, 19.078], [1.81, 6.523, 14.619], [3.86, 0.714, 24.372], [5.112, 0.713, 22.787], [7.642, 0.711, 22.986], [2.33, 2.641, 19.318], [5.113, 7.712, 22.785], [3.86, 7.716, 24.369], [3.863, 4.215, 24.373], [10.071, 0.659, 20.649], [6.228, 9.471, 21.15], [0.662, 8.639, 16.015], [1.277, 5.968, 23.266], [7.441, 9.427, 19.481], [6.258, 2.506, 21.085], [6.527, 5.962, 23.27], [7.641, 7.714, 22.984], [5.112, 4.213, 22.788], [10.364, 0.714, 22.786], [1.023, 9.506, 21.127], [10.409, 5.967, 24.739], [2.247, 6.046, 19.33], [7.18, 2.457, 17.451], [3.218, 0.754, 19.274], [2.39, 7.718, 22.977], [2.392, 0.717, 22.98], [3.712, 9.469, 20.966], [6.526, 2.46, 23.272], [7.556, 2.451, 19.524], [1.274, 9.468, 23.266], [1.042, 2.357, 20.928], [4.743, 0.754, 20.703], [10.405, 9.468, 24.741], [1.277, 2.466, 23.268], [2.715, 2.467, 24.797], [8.986, 9.392, 20.895], [4.356, 7.988, 16.174], [6.281, 5.9, 21.161], [9.047, 2.455, 20.958], [5.151, 9.463, 24.739], [9.114, 4.211, 24.369], [5.157, 2.463, 24.745], [5.159, 5.967, 24.745], [7.962, 9.463, 24.804], [2.391, 4.216, 22.982], [6.23, 7.63, 19.276], [10.128, 4.224, 20.638], [10.363, 4.212, 22.783], [2.281, 9.428, 19.479], [10.261, 4.174, 15.822], [5.315, 9.914, 12.682], [0.639, 0.231, 18.864], [0.965, 7.771, 19.152], [9.426, 0.103, 16.411], [4.546, 4.696, 12.309], [5.888, 3.724, 16.79], [4.689, 4.958, 16.157], [8.709, 7.657, 18.949], [2.011, 4.349, 15.877], [0.762, 9.511, 12.79], [0.766, 0.478, 16.705], [1.076, 0.966, 14.667], [5.801, 1.898, 15.181], [8.623, 4.218, 19.216], [2.535, 7.945, 15.973], [5.299, 0.2, 16.812], [3.178, 8.691, 13.772], [7.296, 1.051, 13.134], [8.559, 0.714, 19.247], [6.846, 9.54, 14.869], [8.464, 8.456, 16.172], [3.692, 6.375, 11.921], [1.557, 7.409, 12.48], [2.912, 0.639, 12.856], [2.635, 9.927, 17.075]]}, "structure_after_r2SCAN": {"cell_angstrom": [10.5, 10.5, 30.0], "elements": "Si Si O O O O Si Si O Si Si Si O O Si O O O O O Si Si Si O Si Si O O Si Si O Si O O O O O Si Si O O O O O O O O O O O Si O Si O O O Si O O O Si O O O O O O O O Si Si O O O O O Hf Hf Hf O O O Hf O O O O O Hf O Hf O Hf O O O O Hf O O Hf O Hf Hf Hf O O Hf Hf O Hf O O O O O Hf O O O O O Hf Hf Hf O Hf O Hf O O O O O O Hf O O O O O Hf O Hf O O O O O U U O O La O U O O O U La O O O O La O La O O", "tags": "11101110100010000010101010011111000100001110011001001010010111100110010111211111121212222121212112221222111211222212111221212112221111222222112111111111111111111111111111", "positions_angstrom": [[6.816, 2.316, 13.971], [8.137, 1.118, 9.191], [1.788, 5.637, 9.529], [2.651, 1.291, 7.192], [3.852, 6.018, 20.804], [9.31, 6.872, 11.767], [6.829, 10.001, 13.327], [8.625, 1.405, 6.082], [8.978, 5.363, 13.869], [2.862, 2.906, 7.122], [1.826, 6.92, 8.475], [10.411, 3.842, 6.033], [7.213, 9.444, 17.417], [6.499, 3.457, 7.356], [7.624, 4.631, 7.4], [4.256, 3.054, 6.201], [7.015, 5.874, 6.576], [8.949, 10.359, 5.66], [7.849, 9.108, 12.398], [7.37, 8.236, 5.534], [0.498, 1.494, 10.438], [3.783, 0.12, 7.229], [2.147, 4.018, 9.778], [3.461, 9.398, 6.198], [7.879, 7.738, 11.611], [7.291, 8.768, 8.74], [8.755, 1.414, 7.726], [3.479, 4.246, 13.755], [1.303, 0.521, 13.073], [7.292, 3.989, 10.183], [0.628, 1.604, 12.044], [3.745, 9.73, 12.66], [2.096, 7.242, 5.329], [6.136, 8.044, 7.85], [7.091, 1.838, 5.596], [7.031, 6.482, 12.312], [9.135, 4.276, 6.945], [0.604, 6.722, 5.816], [6.324, 7.329, 6.387], [3.176, 3.6, 8.581], [6.071, 3.434, 13.043], [0.856, 2.967, 9.773], [7.362, 2.401, 9.814], [7.843, 4.937, 8.964], [9.776, 2.42, 5.451], [7.488, 7.935, 10.083], [1.673, 8.294, 9.352], [1.421, 3.504, 6.616], [3.222, 7.095, 7.652], [8.33, 4.296, 11.432], [3.409, 7.758, 6.174], [8.639, 8.682, 7.781], [8.431, 5.569, 12.401], [4.869, 7.239, 5.665], [3.263, 9.158, 11.167], [10.0, 7.893, 5.551], [8.78, 8.806, 6.133], [1.584, 0.385, 9.902], [7.026, 10.352, 8.988], [5.784, 4.45, 10.552], [8.829, 4.405, 15.237], [7.758, 5.165, 16.215], [8.072, 3.062, 14.68], [5.224, 0.85, 7.005], [3.758, 9.966, 8.69], [4.539, 2.454, 17.324], [2.928, 3.842, 11.149], [0.204, 5.249, 5.196], [0.657, 6.54, 7.434], [2.577, 9.628, 9.766], [5.748, 2.313, 6.484], [9.501, 0.931, 10.07], [1.722, 2.211, 17.226], [6.119, 0.616, 19.092], [8.106, 2.476, 24.718], [1.143, 6.001, 21.003], [7.676, 6.0, 19.459], [4.967, 4.306, 20.57], [4.962, 7.748, 20.61], [2.31, 6.2, 17.157], [9.122, 6.025, 20.84], [2.856, 5.98, 24.712], [10.258, 7.722, 20.543], [10.548, 2.478, 24.661], [3.585, 4.341, 18.965], [8.108, 5.974, 24.713], [2.85, 9.479, 24.715], [10.502, 7.731, 22.704], [9.253, 7.727, 24.29], [6.268, 4.392, 18.948], [6.666, 9.475, 23.19], [3.873, 2.59, 20.783], [9.254, 0.724, 24.293], [1.1, 4.308, 19.038], [7.779, 4.222, 22.901], [3.609, 7.82, 19.012], [1.819, 6.512, 14.557], [4.0, 0.726, 24.291], [5.252, 0.725, 22.706], [7.781, 0.723, 22.905], [2.485, 2.653, 19.229], [5.253, 7.724, 22.704], [4.0, 7.728, 24.288], [4.002, 4.227, 24.292], [10.192, 0.677, 20.585], [6.353, 9.484, 21.074], [0.662, 8.677, 15.973], [1.416, 5.98, 23.185], [7.564, 9.453, 19.425], [6.385, 2.52, 21.0], [6.666, 5.974, 23.19], [7.78, 7.727, 22.903], [5.252, 4.226, 22.708], [10.504, 0.726, 22.705], [1.147, 9.521, 21.049], [10.549, 5.979, 24.658], [2.392, 6.055, 19.286], [7.243, 2.449, 17.38], [3.353, 0.746, 19.185], [2.53, 7.731, 22.896], [2.531, 0.73, 22.899], [3.836, 9.474, 20.906], [6.665, 2.472, 23.191], [7.688, 2.476, 19.455], [1.414, 9.48, 23.185], [1.174, 2.359, 20.82], [4.862, 0.761, 20.64], [10.544, 9.48, 24.66], [1.417, 2.479, 23.187], [2.855, 2.479, 24.716], [9.114, 9.394, 20.81], [4.407, 8.018, 16.128], [6.422, 5.896, 21.069], [9.172, 2.478, 20.889], [5.291, 9.475, 24.658], [9.253, 4.224, 24.288], [5.297, 2.475, 24.664], [5.299, 5.979, 24.664], [8.102, 9.476, 24.723], [2.531, 4.229, 22.901], [6.371, 7.639, 19.21], [10.269, 4.232, 20.548], [10.503, 4.225, 22.702], [2.414, 9.431, 19.433], [10.304, 4.155, 15.744], [5.34, 9.872, 12.667], [0.737, 0.208, 18.789], [1.105, 7.782, 19.068], [9.501, 0.16, 16.415], [4.56, 4.683, 12.274], [5.951, 3.726, 16.749], [4.715, 4.917, 16.081], [8.846, 7.673, 18.821], [2.069, 4.303, 15.861], [0.782, 9.534, 12.719], [0.839, 0.441, 16.664], [1.111, 0.989, 14.62], [5.791, 1.874, 15.126], [8.77, 4.222, 19.127], [2.588, 7.913, 15.902], [5.373, 0.192, 16.806], [3.182, 8.674, 13.746], [7.308, 1.039, 13.107], [8.678, 0.737, 19.186], [6.92, 9.479, 14.824], [8.568, 8.369, 16.215], [3.694, 6.365, 11.921], [1.541, 7.417, 12.43], [2.95, 0.626, 12.834], [2.698, 9.917, 16.992]]}, "run_times": ["melt and quench of 2 cells with the learned potential PET-MAD, 64 runs (170 atoms): 2,102 to 7,234 s each on 4 vCPUs (AMD EPYC, Intel Xeon).", "r²SCAN relaxation, 128 runs (170 atoms): 391 to 4,549 s each on 16 vCPUs (AMD EPYC, Intel Xeon).", "HSE06 single point, 4 runs (170 atoms): 601 to 2,364 s each on 16 vCPUs (AMD EPYC, Intel Xeon)."]}